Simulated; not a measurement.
{"material": "amorphous Zr₀.₉Sr₀.₁O₁.₉ on 4H-SiC", "family": "amorphous insulators on GaN and silicon carbide", "design": {"channel": "4H-SiC", "host": "Zr", "guest": "Sr", "share": 0.1, "nitrogen": 0}, "what": "one cell of amorphous Zr₀.₉Sr₀.₁O₁.₉", "formula": "Sr3Zr31O65", "method": "Quenched from the melt with the learned potential PET-MAD, which also gave the vibrations, and relaxed with its cell in r²SCAN (our DFT code). The gap with vibrations is from one snapshot, so its difference from the gap at rest is noisy. A gap is at Γ. It passes over one filled level for every 20 anions, and up to as many empty ones that are spread over fewer than ten atoms. The optical permittivity is from r²SCAN in VASP.", "check_against_measurements": {"summary": "Barriers for holes were compared with 18 photoemission values from three groups, mostly of simple oxides on GaN. A change of insulator within one group's values was 0.63 eV off, against 1.03 eV for predicting no change, but among the metal oxides alone it was hardly better than predicting no change. Barriers for electrons failed the same check (1.6 eV off, no better than no change), and oxynitrides, the interface's own dipole and the other properties are unchecked.", "properties": {"barrier for holes": {"bar": "missed, with an error in a change of 0.63 eV, where 0.5 was allowed and predicting no change gives 1.03", "least_change_taken_as_resolved": "0.65 eV"}}, "failed": {"barrier for electrons": "an error in a change of 1.63 eV, against a bar of 0.50 and 1.60 for predicting no change"}}, "known_limit": "Against 12 measured cases on GaN and SiC, ten of this method's conduction edges were within about 0.8 eV, as often high as low. MgO's was about 3 eV too low, and that of an oxide of Al and Ti 1.5 eV too high. So a change in the barrier for electrons between insulators was no better than predicting none.", "caveats": ["By our own rule, a cell is partly crystallised if its cations' strongest Bragg peak is over half a perfect crystal's. Glassy ones have 0.15 to 0.4 of it, and some lie between.", "The hybrid's gaps of these glasses can miss those of real films by about 2 eV either way. Silica's is 9.9 eV against a measured 8.9 (Afanas'ev and Stesmans, 2000), and MgO's barriers on GaN are 2.3 eV for holes and 0.1 for electrons, against a measured 1.2 and 2.8 (Supardan and colleagues, 2019)."], "quench_ps": 13.8, "partly_crystallised": false, "density_g_cm3": 5.156, "optical_permittivity_zz": 4.364, "gap_ev": {"r2scan": 4.292, "hse06": 5.349, "dielectric_dependent_pbe0": 5.918, "dielectric_dependent_pbe0_with_vibrations": 5.515}, "cations": {"Sr": {"anions_around": 7.333, "median_bond_angstrom": 2.647}, "Zr": {"anions_around": 6.419, "median_bond_angstrom": 2.127}}, "largest_force_left_ev_angstrom": 0.023, "structure_from_learned_potential": {"lattice_angstrom": [[11.0, 0.0, 0.0], [0.0, 11.0, 0.0], [0.0, 0.0, 11.0]], "sites_fractional": [["O", 0.1731, 0.3259, 0.9779], ["O", 0.5164, 0.2379, 0.48], ["O", 0.7272, 0.4145, 0.6902], ["Sr", 0.6152, 0.3102, 0.9008], ["Zr", 0.4022, 0.1453, 0.105], ["O", 0.5035, 0.0805, 0.9597], ["Zr", 0.1978, 0.2331, 0.8111], ["Zr", 0.338, 0.4425, 0.942], ["O", 0.341, 0.0924, 0.7347], ["O", 0.996, 0.2272, 0.1512], ["Zr", 0.1738, 0.8688, 0.2296], ["O", 0.5278, 0.86, 0.998], ["O", 0.6745, 0.7839, 0.8213], ["Zr", 0.8218, 0.5102, 0.0831], ["O", 0.8529, 0.7919, 0.6724], ["O", 0.587, 0.8667, 0.2681], ["O", 0.3397, 0.9699, 0.178], ["Zr", 0.2299, 0.7269, 0.747], ["O", 0.4074, 0.6054, 0.4197], ["O", 0.491, 0.5175, 0.8628], ["Zr", 0.2022, 0.9796, 0.5908], ["Zr", 0.8745, 0.8598, 0.168], ["O", 0.5421, 0.9631, 0.7513], ["O", 0.5626, 0.9758, 0.5161], ["O", 0.8092, 0.8638, 0.9945], ["O", 0.841, 0.3708, 0.9529], ["O", 0.7694, 0.0013, 0.7482], ["O", 0.7352, 0.1896, 0.3975], ["Zr", 0.9278, 0.3919, 0.7281], ["O", 0.3355, 0.8414, 0.5984], ["Zr", 0.1379, 0.3508, 0.1653], ["O", 0.1126, 0.3802, 0.7002], ["Zr", 0.9089, 0.2027, 0.9937], ["O", 0.7751, 0.9155, 0.4819], ["Sr", 0.4599, 0.5028, 0.6203], ["Zr", 0.6181, 0.3116, 0.3016], ["Zr", 0.472, 0.1046, 0.61], ["Zr", 0.9342, 0.0844, 0.7124], ["O", 0.8038, 0.0026, 0.2428], ["Zr", 0.6745, 0.9752, 0.9089], ["O", 0.7444, 0.1316, 0.9781], ["O", 0.9682, 0.0386, 0.8989], ["Zr", 0.8568, 0.7151, 0.8559], ["Zr", 0.1283, 0.6521, 0.0105], ["Zr", 0.6577, 0.0094, 0.3568], ["Zr", 0.7726, 0.5645, 0.5706], ["O", 0.2185, 0.9112, 0.7891], ["O", 0.0496, 0.7751, 0.8723], ["O", 0.3125, 0.1027, 0.4955], ["O", 0.4011, 0.7598, 0.8256], ["O", 0.0886, 0.7045, 0.183], ["O", 0.9816, 0.831, 0.328], ["O", 0.704, 0.3946, 0.1695], ["O", 0.8321, 0.6745, 0.1923], ["O", 0.433, 0.318, 0.0427], ["O", 0.9568, 0.5981, 0.9799], ["Zr", 0.3693, 0.5435, 0.2534], ["Zr", 0.1368, 0.4403, 0.5212], ["O", 0.2618, 0.2172, 0.2139], ["O", 0.8664, 0.2274, 0.6238], ["Zr", 0.1159, 0.9456, 0.9452], ["O", 0.3108, 0.739, 0.2673], ["O", 0.2293, 0.8149, 0.0317], ["O", 0.9803, 0.4699, 0.2018], ["O", 0.634, 0.6789, 0.5983], ["O", 0.1213, 0.2788, 0.4264], ["O", 0.9994, 0.0063, 0.5477], ["O", 0.2257, 0.5841, 0.8685], ["O", 0.5432, 0.1448, 0.2361], ["O", 0.8801, 0.5727, 0.7427], ["O", 0.9848, 0.2413, 0.8271], ["O", 0.7203, 0.6075, 0.9628], ["O", 0.2521, 0.0788, 0.9579], ["O", 0.1178, 0.6155, 0.4288], ["O", 0.6782, 0.4323, 0.458], ["O", 0.3091, 0.3734, 0.5377], ["O", 0.3427, 0.3357, 0.7966], ["Zr", 0.3176, 0.265, 0.3979], ["Zr", 0.6941, 0.2786, 0.5691], ["O", 0.1089, 0.7978, 0.6064], ["O", 0.2601, 0.603, 0.6165], ["O", 0.8656, 0.6637, 0.4506], ["O", 0.0389, 0.9469, 0.1219], ["Zr", 0.9461, 0.8288, 0.5155], ["O", 0.593, 0.2091, 0.7024], ["Zr", 0.4527, 0.8231, 0.1655], ["Zr", 0.273, 0.7251, 0.4687], ["Zr", 0.9781, 0.6229, 0.3069], ["Sr", 0.954, 0.1482, 0.3685], ["O", 0.4532, 0.3845, 0.2966], ["O", 0.1193, 0.1071, 0.7012], ["O", 0.2405, 0.5157, 0.0984], ["O", 0.2277, 0.439, 0.3118], ["Zr", 0.5492, 0.6793, 0.9243], ["O", 0.4713, 0.64, 0.1033], ["O", 0.1973, 0.8992, 0.4076], ["Zr", 0.6713, 0.8595, 0.6366], ["Zr", 0.3921, 0.9547, 0.8586], ["O", 0.9434, 0.4489, 0.5487]]}, "structure_after_r2scan": {"lattice_angstrom": [[10.985, -0.023, -0.137], [-0.023, 11.018, 0.072], [-0.137, 0.072, 10.993]], "sites_fractional": [["O", 0.1741, 0.3247, 0.9802], ["O", 0.5138, 0.2361, 0.4761], ["O", 0.7257, 0.4126, 0.6848], ["Sr", 0.6132, 0.3085, 0.9021], ["Zr", 0.3986, 0.1445, 0.103], ["O", 0.5028, 0.0799, 0.9607], ["Zr", 0.1982, 0.2333, 0.8125], ["Zr", 0.3376, 0.4432, 0.9465], ["O", 0.3412, 0.0937, 0.7336], ["O", 0.9969, 0.2268, 0.1517], ["Zr", 0.1739, 0.8696, 0.2322], ["O", 0.531, 0.8603, 0.999], ["O", 0.6731, 0.7832, 0.8193], ["Zr", 0.8253, 0.5066, 0.0818], ["O", 0.8569, 0.7987, 0.6768], ["O", 0.5815, 0.8662, 0.2687], ["O", 0.3369, 0.9708, 0.1789], ["Zr", 0.2302, 0.7275, 0.7488], ["O", 0.407, 0.6055, 0.4277], ["O", 0.49, 0.5192, 0.8682], ["Zr", 0.2001, 0.9817, 0.5909], ["Zr", 0.8749, 0.8595, 0.167], ["O", 0.541, 0.9624, 0.7499], ["O", 0.5644, 0.9783, 0.5151], ["O", 0.8104, 0.8628, 0.9919], ["O", 0.8427, 0.3683, 0.9531], ["O", 0.7679, 0.0038, 0.7459], ["O", 0.7328, 0.1885, 0.3959], ["Zr", 0.9285, 0.3933, 0.7242], ["O", 0.3355, 0.8445, 0.6032], ["Zr", 0.1384, 0.3504, 0.1682], ["O", 0.1129, 0.3816, 0.7001], ["Zr", 0.9116, 0.2012, 0.9914], ["O", 0.7742, 0.9139, 0.4802], ["Sr", 0.4584, 0.5008, 0.63], ["Zr", 0.6178, 0.3108, 0.2961], ["Zr", 0.4707, 0.1018, 0.6088], ["Zr", 0.9347, 0.0843, 0.7098], ["O", 0.8016, 0.9998, 0.2413], ["Zr", 0.6753, 0.975, 0.9065], ["O", 0.7469, 0.1296, 0.9759], ["O", 0.9712, 0.0384, 0.8962], ["Zr", 0.8564, 0.7127, 0.854], ["Zr", 0.1284, 0.6508, 0.0134], ["Zr", 0.6559, 0.0083, 0.3538], ["Zr", 0.7691, 0.5605, 0.5633], ["O", 0.2154, 0.9126, 0.7894], ["O", 0.0478, 0.7756, 0.8767], ["O", 0.31, 0.1035, 0.4948], ["O", 0.4004, 0.7618, 0.8299], ["O", 0.0864, 0.7062, 0.1828], ["O", 0.9822, 0.8292, 0.3285], ["O", 0.7058, 0.3916, 0.1651], ["O", 0.8342, 0.6731, 0.1887], ["O", 0.4364, 0.317, 0.045], ["O", 0.9585, 0.5929, 0.977], ["Zr", 0.3697, 0.5472, 0.2596], ["Zr", 0.1372, 0.4369, 0.5196], ["O", 0.2653, 0.2197, 0.2155], ["O", 0.8655, 0.2275, 0.6204], ["Zr", 0.1168, 0.9433, 0.9461], ["O", 0.3117, 0.7403, 0.2709], ["O", 0.2323, 0.8143, 0.0354], ["O", 0.9819, 0.4701, 0.2051], ["O", 0.6379, 0.6799, 0.5951], ["O", 0.1199, 0.2804, 0.4228], ["O", 0.9999, 0.006, 0.5459], ["O", 0.2251, 0.5859, 0.8728], ["O", 0.5418, 0.1437, 0.2343], ["O", 0.8766, 0.5732, 0.7382], ["O", 0.9839, 0.2413, 0.8242], ["O", 0.7209, 0.6059, 0.9623], ["O", 0.2522, 0.0803, 0.9563], ["O", 0.1214, 0.6135, 0.4294], ["O", 0.6792, 0.429, 0.451], ["O", 0.3095, 0.371, 0.5418], ["O", 0.3423, 0.3381, 0.8007], ["Zr", 0.3217, 0.268, 0.3991], ["Zr", 0.6911, 0.2759, 0.5668], ["O", 0.1091, 0.7963, 0.6051], ["O", 0.2632, 0.6051, 0.6218], ["O", 0.8662, 0.664, 0.4504], ["O", 0.0391, 0.9478, 0.121], ["Zr", 0.9435, 0.8285, 0.5165], ["O", 0.5895, 0.2103, 0.701], ["Zr", 0.4478, 0.8236, 0.1621], ["Zr", 0.2744, 0.7266, 0.473], ["Zr", 0.9785, 0.6237, 0.3086], ["Sr", 0.9516, 0.1507, 0.367], ["O", 0.4555, 0.3887, 0.2971], ["O", 0.1193, 0.1127, 0.697], ["O", 0.2407, 0.5144, 0.1013], ["O", 0.2306, 0.4386, 0.3149], ["Zr", 0.5506, 0.6805, 0.9279], ["O", 0.4686, 0.6411, 0.1064], ["O", 0.199, 0.8998, 0.4089], ["Zr", 0.6717, 0.8603, 0.6361], ["Zr", 0.3927, 0.9564, 0.8569], ["O", 0.9431, 0.4496, 0.5453]]}, "run_times": ["r²SCAN and HSE06 on the channel's crystal in our DFT code (8 atoms): 8 s on 16 vCPUs (Intel Xeon).", "melt, quench and vibrations of the glass with PET-MAD, 6 runs (99 atoms): 1,407 to 3,397 s each on 4 vCPUs (AMD EPYC).", "r²SCAN relaxation of the glass in our DFT code, 6 runs (99 atoms): 95 to 653 s each on 16 vCPUs (AMD EPYC, Intel Xeon).", "levels of the glass in our DFT code, once with HSE06 and twice with dielectric-dependent PBE0, 6 runs (99 atoms): 239 to 383 s each on 16 vCPUs (AMD EPYC, Intel Xeon).", "melt and quench of the insulator on the channel with PET-MAD, 10 runs (273 atoms): 1,132 to 1,866 s each on 16 vCPUs (AMD EPYC).", "r²SCAN relaxation of the stack in our DFT code, 10 runs (369 atoms): 222 to 398 s each on 16 vCPUs (AMD EPYC, Intel Xeon)."]}